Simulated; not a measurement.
{"material": "amorphous TiZnO₃ on 4H-SiC", "family": "amorphous insulators on GaN and silicon carbide", "design": {"channel": "4H-SiC", "host": "Ti", "guest": "Zn", "share": 0.5, "nitrogen": 0}, "what": "one periodic stack of amorphous TiZnO₃ and 4H-SiC(0001), with two interfaces", "formula": "Ti22Zn22C120H24O78Si120", "method": "Quenched from the melt with the learned potential PET-MAD, and partly relaxed in r²SCAN with the channel's inner planes held. The barriers use this stack's line-up, HSE06 edges for the channel, and dielectric-dependent PBE0 edges for the vibrating glass. The channel is two mirrored halves, whose backs are capped with hydrogen and face each other across a gap.", "check_against_measurements": {"summary": "Barriers for holes were compared with 18 photoemission values from three groups, mostly of simple oxides on GaN. A change of insulator within one group's values was 0.63 eV off, against 1.03 eV for predicting no change, but among the metal oxides alone it was hardly better than predicting no change. Barriers for electrons failed the same check (1.6 eV off, no better than no change), and oxynitrides, the interface's own dipole and the other properties are unchecked.", "properties": {"barrier for holes": {"bar": "missed, with an error in a change of 0.63 eV, where 0.5 was allowed and predicting no change gives 1.03", "least_change_taken_as_resolved": "0.65 eV"}}, "failed": {"barrier for electrons": "an error in a change of 1.63 eV, against a bar of 0.50 and 1.60 for predicting no change"}}, "known_limit": "Against 12 measured cases on GaN and SiC, ten of this method's conduction edges were within about 0.8 eV, as often high as low. MgO's was about 3 eV too low, and that of an oxide of Al and Ti 1.5 eV too high. So a change in the barrier for electrons between insulators was no better than predicting none.", "caveats": ["By our own rule, a cell is partly crystallised if its cations' strongest Bragg peak is over half a perfect crystal's. Glassy ones have 0.15 to 0.4 of it, and some lie between.", "The hybrid's gaps of these glasses can miss those of real films by about 2 eV either way. Silica's is 9.9 eV against a measured 8.9 (Afanas'ev and Stesmans, 2000), and MgO's barriers on GaN are 2.3 eV for holes and 0.1 for electrons, against a measured 1.2 and 2.8 (Supardan and colleagues, 2019)."], "quench_ps": 13.8, "partly_crystallised": false, "strongest_bragg_peak_of_the_cations": 0.311, "barriers_ev": {"electrons": -0.075, "holes": 1.818}, "r2scan_gap_at_one_k_point_ev": 1.153, "largest_force_left_ev_angstrom": 0.044, "structure_from_learned_potential": {"lattice_angstrom": [[9.228, 5.328, 0.0], [-9.228, 5.328, 0.0], [0.0, 0.0, 45.792]], "sites_fractional": [["Si", 0.9992, 0.5046, 0.5998], ["Si", 0.1677, 0.8386, 0.5998], ["Si", 0.0012, 0.0058, 0.5988], ["Si", 0.1618, 0.333, 0.5986], ["Si", 0.3337, 0.6699, 0.5909], ["Si", 0.3341, 0.1751, 0.5982], ["Si", 0.5014, 0.5034, 0.5985], ["Si", 0.6709, 0.8355, 0.6001], ["Si", 0.5039, 0.0093, 0.5984], ["Si", 0.6675, 0.3356, 0.5969], ["Si", 0.8331, 0.6725, 0.5985], ["Si", 0.8328, 0.1699, 0.5992], ["C", 0.1671, 0.6711, 0.585], ["C", 0.3343, 0.0046, 0.5854], ["C", 0.1663, 0.1707, 0.5841], ["C", 0.3317, 0.5009, 0.5849], ["C", 0.5022, 0.838, 0.5859], ["C", 0.5011, 0.3382, 0.5841], ["C", 0.6661, 0.6692, 0.5845], ["C", 0.8333, 0.0034, 0.5851], ["C", 0.6686, 0.1691, 0.5836], ["C", 0.8345, 0.5055, 0.5845], ["C", 0.0016, 0.8379, 0.5854], ["C", 0.9986, 0.3372, 0.5852], ["Si", 0.1658, 0.6673, 0.543], ["Si", 0.3333, 0.0012, 0.5439], ["Si", 0.1661, 0.1668, 0.5434], ["Si", 0.3328, 0.4992, 0.5429], ["Si", 0.5013, 0.8349, 0.5432], ["Si", 0.5004, 0.3343, 0.5433], ["Si", 0.6671, 0.6669, 0.5436], ["Si", 0.8335, 0.0006, 0.5439], ["Si", 0.6672, 0.1671, 0.5431], ["Si", 0.8334, 0.5009, 0.5437], ["Si", 0.0003, 0.8344, 0.5439], ["Si", 0.9989, 0.3333, 0.5439], ["C", 0.1667, 0.5, 0.5298], ["C", 0.3333, 0.8333, 0.5298], ["C", 0.1667, 1.0, 0.5298], ["C", 0.3333, 0.3333, 0.5298], ["C", 0.5, 0.6667, 0.5298], ["C", 0.5, 0.1667, 0.5298], ["C", 0.6667, 0.5, 0.5298], ["C", 0.8333, 0.8333, 0.5298], ["C", 0.6667, 1.0, 0.5298], ["C", 0.8333, 0.3333, 0.5298], ["C", 0.0, 0.6667, 0.5298], ["C", 0.0, 0.1667, 0.5298], ["Si", 0.1667, 0.5, 0.4885], ["Si", 0.3333, 0.8333, 0.4885], ["Si", 0.1667, 1.0, 0.4885], ["Si", 0.3333, 0.3333, 0.4885], ["Si", 0.5, 0.6667, 0.4885], ["Si", 0.5, 0.1667, 0.4885], ["Si", 0.6667, 0.5, 0.4885], ["Si", 0.8333, 0.8333, 0.4885], ["Si", 0.6667, 1.0, 0.4885], ["Si", 0.8333, 0.3333, 0.4885], ["Si", 0.0, 0.6667, 0.4885], ["Si", 0.0, 0.1667, 0.4885], ["C", 0.1667, 0.6667, 0.4747], ["C", 0.3333, 0.0, 0.4747], ["C", 0.1667, 0.1667, 0.4747], ["C", 0.3333, 0.5, 0.4747], ["C", 0.5, 0.8333, 0.4747], ["C", 0.5, 0.3333, 0.4747], ["C", 0.6667, 0.6667, 0.4747], ["C", 0.8333, 0.0, 0.4747], ["C", 0.6667, 0.1667, 0.4747], ["C", 0.8333, 0.5, 0.4747], ["C", 0.0, 0.8333, 0.4747], ["C", 0.0, 0.3333, 0.4747], ["Si", 0.1667, 0.6667, 0.4335], ["Si", 0.3333, 0.0, 0.4335], ["Si", 0.1667, 0.1667, 0.4335], ["Si", 0.3333, 0.5, 0.4335], ["Si", 0.5, 0.8333, 0.4335], ["Si", 0.5, 0.3333, 0.4335], ["Si", 0.6667, 0.6667, 0.4335], ["Si", 0.8333, 0.0, 0.4335], ["Si", 0.6667, 0.1667, 0.4335], ["Si", 0.8333, 0.5, 0.4335], ["Si", 0.0, 0.8333, 0.4335], ["Si", 0.0, 0.3333, 0.4335], ["C", 1.0, 0.5, 0.4199], ["C", 0.1667, 0.8333, 0.4199], ["C", 0.0, 0.0, 0.4199], ["C", 0.1667, 0.3333, 0.4199], ["C", 0.3333, 0.6667, 0.4199], ["C", 0.3333, 0.1667, 0.4199], ["C", 0.5, 0.5, 0.4199], ["C", 0.6667, 0.8333, 0.4199], ["C", 0.5, 1.0, 0.4199], ["C", 0.6667, 0.3333, 0.4199], ["C", 0.8333, 0.6667, 0.4199], ["C", 0.8333, 0.1667, 0.4199], ["Si", 1.0, 0.5, 0.3785], ["Si", 0.1667, 0.8333, 0.3785], ["Si", 0.0, 0.0, 0.3785], ["Si", 0.1667, 0.3333, 0.3785], ["Si", 0.3333, 0.6667, 0.3785], ["Si", 0.3333, 0.1667, 0.3785], ["Si", 0.5, 0.5, 0.3785], ["Si", 0.6667, 0.8333, 0.3785], ["Si", 0.5, 1.0, 0.3785], ["Si", 0.6667, 0.3333, 0.3785], ["Si", 0.8333, 0.6667, 0.3785], ["Si", 0.8333, 0.1667, 0.3785], ["C", 0.1667, 0.6667, 0.3647], ["C", 0.3333, 0.0, 0.3647], ["C", 0.1667, 0.1667, 0.3647], ["C", 0.3333, 0.5, 0.3647], ["C", 0.5, 0.8333, 0.3647], ["C", 0.5, 0.3333, 0.3647], ["C", 0.6667, 0.6667, 0.3647], ["C", 0.8333, 0.0, 0.3647], ["C", 0.6667, 0.1667, 0.3647], ["C", 0.8333, 0.5, 0.3647], ["C", 0.0, 0.8333, 0.3647], ["C", 0.0, 0.3333, 0.3647], ["H", 0.1667, 0.6667, 0.3414], ["H", 0.3333, 0.0, 0.3414], ["H", 0.1667, 0.1667, 0.3414], ["H", 0.3333, 0.5, 0.3414], ["H", 0.5, 0.8333, 0.3414], ["H", 0.5, 0.3333, 0.3414], ["H", 0.6667, 0.6667, 0.3414], ["H", 0.8333, 0.0, 0.3414], ["H", 0.6667, 0.1667, 0.3414], ["H", 0.8333, 0.5, 0.3414], ["H", 0.0, 0.8333, 0.3414], ["H", 0.0, 0.3333, 0.3414], ["Si", 0.9986, 0.4997, 0.9981], ["Si", 0.1693, 0.8384, 0.0003], ["Si", 0.9999, 0.0, 0.001], ["Si", 0.1628, 0.3319, 0.9991], ["Si", 0.3334, 0.6665, 0.9998], ["Si", 0.3326, 0.1683, 0.0012], ["Si", 0.4983, 0.4992, 0.0003], ["Si", 0.671, 0.834, 0.9995], ["Si", 0.5037, 0.9984, 0.9982], ["Si", 0.6634, 0.3299, 0.9983], ["Si", 0.836, 0.6675, 0.0013], ["Si", 0.835, 0.1686, 0.9979], ["C", 0.1668, 0.6685, 0.0127], ["C", 0.3374, 0.0018, 0.0133], ["C", 0.1655, 0.1665, 0.0142], ["C", 0.3321, 0.4996, 0.0134], ["C", 0.5023, 0.8326, 0.0128], ["C", 0.5003, 0.3337, 0.0137], ["C", 0.6671, 0.6664, 0.0136], ["C", 0.8339, 0.0011, 0.0136], ["C", 0.6663, 0.1665, 0.0126], ["C", 0.8305, 0.4973, 0.0128], ["C", 0.0014, 0.8338, 0.0146], ["C", 0.9988, 0.3346, 0.0131], ["Si", 0.1665, 0.6666, 0.0544], ["Si", 0.3345, 0.0004, 0.0547], ["Si", 0.1662, 0.1668, 0.0551], ["Si", 0.3328, 0.4999, 0.0547], ["Si", 0.5007, 0.8335, 0.0545], ["Si", 0.5004, 0.3334, 0.0549], ["Si", 0.6666, 0.6667, 0.055], ["Si", 0.8334, 0.0005, 0.0547], ["Si", 0.6667, 0.1669, 0.0541], ["Si", 0.8325, 0.4987, 0.0544], ["Si", 0.0003, 0.8334, 0.0554], ["Si", 0.9995, 0.3335, 0.0542], ["C", 0.1667, 0.5, 0.0686], ["C", 0.3333, 0.8333, 0.0686], ["C", 0.1667, 1.0, 0.0686], ["C", 0.3333, 0.3333, 0.0686], ["C", 0.5, 0.6667, 0.0686], ["C", 0.5, 0.1667, 0.0686], ["C", 0.6667, 0.5, 0.0686], ["C", 0.8333, 0.8333, 0.0686], ["C", 0.6667, 1.0, 0.0686], ["C", 0.8333, 0.3333, 0.0686], ["C", 0.0, 0.6667, 0.0686], ["C", 0.0, 0.1667, 0.0686], ["Si", 0.1667, 0.5, 0.11], ["Si", 0.3333, 0.8333, 0.11], ["Si", 0.1667, 1.0, 0.11], ["Si", 0.3333, 0.3333, 0.11], ["Si", 0.5, 0.6667, 0.11], ["Si", 0.5, 0.1667, 0.11], ["Si", 0.6667, 0.5, 0.11], ["Si", 0.8333, 0.8333, 0.11], ["Si", 0.6667, 1.0, 0.11], ["Si", 0.8333, 0.3333, 0.11], ["Si", 0.0, 0.6667, 0.11], ["Si", 0.0, 0.1667, 0.11], ["C", 0.1667, 0.6667, 0.1237], ["C", 0.3333, 0.0, 0.1237], ["C", 0.1667, 0.1667, 0.1237], ["C", 0.3333, 0.5, 0.1237], ["C", 0.5, 0.8333, 0.1237], ["C", 0.5, 0.3333, 0.1237], ["C", 0.6667, 0.6667, 0.1237], ["C", 0.8333, 0.0, 0.1237], ["C", 0.6667, 0.1667, 0.1237], ["C", 0.8333, 0.5, 0.1237], ["C", 0.0, 0.8333, 0.1237], ["C", 0.0, 0.3333, 0.1237], ["Si", 0.1667, 0.6667, 0.165], ["Si", 0.3333, 0.0, 0.165], ["Si", 0.1667, 0.1667, 0.165], ["Si", 0.3333, 0.5, 0.165], ["Si", 0.5, 0.8333, 0.165], ["Si", 0.5, 0.3333, 0.165], ["Si", 0.6667, 0.6667, 0.165], ["Si", 0.8333, 0.0, 0.165], ["Si", 0.6667, 0.1667, 0.165], ["Si", 0.8333, 0.5, 0.165], ["Si", 0.0, 0.8333, 0.165], ["Si", 0.0, 0.3333, 0.165], ["C", 1.0, 0.5, 0.1786], ["C", 0.1667, 0.8333, 0.1786], ["C", 0.0, 0.0, 0.1786], ["C", 0.1667, 0.3333, 0.1786], ["C", 0.3333, 0.6667, 0.1786], ["C", 0.3333, 0.1667, 0.1786], ["C", 0.5, 0.5, 0.1786], ["C", 0.6667, 0.8333, 0.1786], ["C", 0.5, 1.0, 0.1786], ["C", 0.6667, 0.3333, 0.1786], ["C", 0.8333, 0.6667, 0.1786], ["C", 0.8333, 0.1667, 0.1786], ["Si", 1.0, 0.5, 0.2199], ["Si", 0.1667, 0.8333, 0.2199], ["Si", 0.0, 0.0, 0.2199], ["Si", 0.1667, 0.3333, 0.2199], ["Si", 0.3333, 0.6667, 0.2199], ["Si", 0.3333, 0.1667, 0.2199], ["Si", 0.5, 0.5, 0.2199], ["Si", 0.6667, 0.8333, 0.2199], ["Si", 0.5, 1.0, 0.2199], ["Si", 0.6667, 0.3333, 0.2199], ["Si", 0.8333, 0.6667, 0.2199], ["Si", 0.8333, 0.1667, 0.2199], ["C", 0.1667, 0.6667, 0.2337], ["C", 0.3333, 0.0, 0.2337], ["C", 0.1667, 0.1667, 0.2337], ["C", 0.3333, 0.5, 0.2337], ["C", 0.5, 0.8333, 0.2337], ["C", 0.5, 0.3333, 0.2337], ["C", 0.6667, 0.6667, 0.2337], ["C", 0.8333, 0.0, 0.2337], ["C", 0.6667, 0.1667, 0.2337], ["C", 0.8333, 0.5, 0.2337], ["C", 0.0, 0.8333, 0.2337], ["C", 0.0, 0.3333, 0.2337], ["H", 0.1667, 0.6667, 0.2571], ["H", 0.3333, 0.0, 0.2571], ["H", 0.1667, 0.1667, 0.2571], ["H", 0.3333, 0.5, 0.2571], ["H", 0.5, 0.8333, 0.2571], ["H", 0.5, 0.3333, 0.2571], ["H", 0.6667, 0.6667, 0.2571], ["H", 0.8333, 0.0, 0.2571], ["H", 0.6667, 0.1667, 0.2571], ["H", 0.8333, 0.5, 0.2571], ["H", 0.0, 0.8333, 0.2571], ["H", 0.0, 0.3333, 0.2571], ["Ti", 0.1964, 0.0284, 0.9395], ["Zn", 0.95, 0.2929, 0.7683], ["O", 0.0572, 0.442, 0.7398], ["O", 0.9166, 0.0127, 0.6884], ["Ti", 0.1102, 0.0068, 0.8302], ["Zn", 0.1406, 0.7517, 0.6754], ["O", 0.1179, 0.6759, 0.813], ["O", 0.936, 0.8611, 0.8131], ["O", 0.6575, 0.1235, 0.9052], ["Ti", 0.3953, 0.0754, 0.7129], ["O", 0.3405, 0.038, 0.9171], ["Zn", 0.7175, 0.407, 0.7652], ["O", 0.2306, 0.0761, 0.7233], ["O", 0.3679, 0.9182, 0.8555], ["O", 0.2036, 0.939, 0.8045], ["O", 0.3154, 0.9279, 0.6871], ["O", 0.4432, 0.4958, 0.8007], ["O", 0.3359, 0.6698, 0.9638], ["Zn", 0.3395, 0.3575, 0.6601], ["O", 0.385, 0.5539, 0.9118], ["Ti", 0.2447, 0.0326, 0.7664], ["O", 0.6801, 0.0631, 0.6893], ["O", 0.0005, 0.2979, 0.6889], ["O", 0.0237, 0.762, 0.7575], ["O", 0.5696, 0.2542, 0.7344], ["O", 0.2198, 0.3283, 0.7378], ["O", 0.5361, 0.8221, 0.9039], ["O", 0.3646, 0.5047, 0.6924], ["O", 0.8084, 0.5658, 0.7955], ["Ti", 0.8485, 0.835, 0.9411], ["O", 0.1557, 0.3242, 0.634], ["O", 0.8291, 0.678, 0.6345], ["O", 0.6299, 0.7775, 0.6956], ["O", 0.9164, 0.1265, 0.7392], ["O", 0.4573, 0.9103, 0.7944], ["Ti", 0.9916, 0.7223, 0.7975], ["O", 0.6485, 0.3268, 0.9615], ["O", 0.9603, 0.7455, 0.6921], ["O", 0.703, 0.65, 0.9163], ["O", 0.6919, 0.8104, 0.7948], ["Zn", 0.5316, 0.1475, 0.9378], ["O", 0.8444, 0.496, 0.7261], ["Zn", 0.5479, 0.6013, 0.7203], ["Ti", 0.3172, 0.8151, 0.8214], ["O", 0.8393, 0.9598, 0.9131], ["O", 0.1518, 0.5957, 0.695], ["Zn", 0.5124, 0.7843, 0.7744], ["O", 0.4988, 0.4957, 0.9645], ["O", 0.7984, 0.3621, 0.6804], ["Zn", 0.2762, 0.3268, 0.7822], ["O", 0.6756, 0.0069, 0.8427], ["Zn", 0.605, 0.6627, 0.6602], ["Ti", 0.0193, 0.182, 0.6629], ["Ti", 0.5873, 0.6719, 0.8907], ["O", 0.67, 0.5655, 0.7463], ["O", 0.9656, 0.0598, 0.8534], ["Ti", 0.7776, 0.9149, 0.8321], ["O", 0.2, 0.4049, 0.8531], ["O", 0.4867, 0.5031, 0.6337], ["O", 0.1762, 0.8445, 0.6352], ["O", 0.839, 0.6761, 0.965], ["Zn", 0.7497, 0.1732, 0.8171], ["O", 0.152, 0.142, 0.9122], ["O", 0.3792, 0.9816, 0.7472], ["Ti", 0.8806, 0.7014, 0.7301], ["O", 0.999, 0.9832, 0.965], ["O", 0.1583, 0.3248, 0.9643], ["Zn", 0.3429, 0.0326, 0.6517], ["Zn", 0.0862, 0.6762, 0.9426], ["O", 0.6919, 0.8381, 0.9632], ["O", 0.8304, 0.1723, 0.6354], ["O", 0.1073, 0.3564, 0.7962], ["O", 0.3647, 0.2063, 0.7753], ["O", 0.1208, 0.9454, 0.8666], ["Zn", 0.9156, 0.8548, 0.6627], ["Ti", 0.2597, 0.5169, 0.7218], ["O", 0.1927, 0.1933, 0.8212], ["Zn", 0.6458, 0.6056, 0.7889], ["Ti", 0.7391, 0.9529, 0.711], ["Ti", 0.0591, 0.2686, 0.8315], ["O", 0.3244, 0.166, 0.9651], ["O", 0.8778, 0.0883, 0.8012], ["Ti", 0.6581, 0.3804, 0.7039], ["O", 0.9013, 0.2937, 0.8461], ["O", 0.0047, 0.5267, 0.6344], ["Ti", 0.8661, 0.9777, 0.7687], ["O", 0.1717, 0.8571, 0.9643], ["O", 0.4026, 0.6383, 0.7453], ["Zn", 0.5755, 0.0718, 0.7638], ["O", 0.7195, 0.7912, 0.8617], ["O", 0.5123, 0.9904, 0.9623], ["O", 0.6618, 0.9508, 0.749], ["O", 0.519, 0.0293, 0.634], ["Zn", 0.2387, 0.8848, 0.888], ["O", 0.3361, 0.1877, 0.6334], ["O", 0.1786, 0.2024, 0.6827], ["Zn", 0.6694, 0.5059, 0.9467], ["Ti", 0.3673, 0.7043, 0.925], ["Zn", 0.5436, 0.9648, 0.8758], ["Ti", 0.0093, 0.0062, 0.8918], ["Zn", 0.8281, 0.5103, 0.6506], ["O", 0.0684, 0.0486, 0.7636], ["Ti", 0.3776, 0.5212, 0.8363], ["O", 0.8325, 0.8437, 0.7364], ["O", 0.6727, 0.8291, 0.6348], ["O", 0.3847, 0.6907, 0.8312], ["Zn", 0.3192, 0.4118, 0.9421], ["Zn", 0.7039, 0.015, 0.9389], ["O", 0.6312, 0.5147, 0.6864], ["Ti", 0.6723, 0.1708, 0.6603], ["O", 0.8328, 0.1661, 0.9631], ["O", 0.5073, 0.5317, 0.8633], ["O", 0.0152, 0.8633, 0.918], ["O", 0.9935, 0.5072, 0.963], ["Ti", 0.0996, 0.1523, 0.7228], ["O", 0.5255, 0.2027, 0.6809], ["O", 0.7463, 0.2476, 0.7796], ["O", 0.6755, 0.3288, 0.6319], ["Ti", 0.9781, 0.446, 0.7056], ["O", 0.0008, 0.0163, 0.6343], ["O", 0.2149, 0.7154, 0.9096], ["Zn", 0.8047, 0.222, 0.8799]]}, "structure_after_r2scan": {"lattice_angstrom": [[9.228, 5.328, 0.0], [-9.228, 5.328, 0.0], [0.0, 0.0, 45.792]], "sites_fractional": [["Si", 0.9982, 0.5034, 0.6013], ["Si", 0.1658, 0.8357, 0.5997], ["Si", 0.9997, 0.001, 0.5983], ["Si", 0.1614, 0.3293, 0.5991], ["Si", 0.3334, 0.6675, 0.5914], ["Si", 0.3339, 0.1708, 0.5984], ["Si", 0.5013, 0.5001, 0.5986], ["Si", 0.6679, 0.8331, 0.5996], ["Si", 0.5027, 0.0047, 0.5981], ["Si", 0.6667, 0.3313, 0.5979], ["Si", 0.8309, 0.6692, 0.5988], ["Si", 0.8323, 0.166, 0.599], ["C", 0.1658, 0.6681, 0.5857], ["C", 0.333, 0.0012, 0.5854], ["C", 0.1662, 0.1675, 0.5844], ["C", 0.331, 0.4982, 0.5855], ["C", 0.5007, 0.8354, 0.5851], ["C", 0.5007, 0.3347, 0.5845], ["C", 0.6651, 0.6669, 0.5845], ["C", 0.833, 0.0006, 0.5849], ["C", 0.668, 0.1663, 0.5838], ["C", 0.8332, 0.5024, 0.5853], ["C", 0.9998, 0.8338, 0.5853], ["C", 0.9986, 0.336, 0.5862], ["Si", 0.1657, 0.6667, 0.5432], ["Si", 0.3331, 0.0005, 0.5439], ["Si", 0.1661, 0.1664, 0.5435], ["Si", 0.3327, 0.4988, 0.543], ["Si", 0.5008, 0.8343, 0.5429], ["Si", 0.5007, 0.3338, 0.5436], ["Si", 0.667, 0.6664, 0.5437], ["Si", 0.8334, 0.0, 0.5438], ["Si", 0.6671, 0.1667, 0.5433], ["Si", 0.8331, 0.5002, 0.544], ["Si", 0.9999, 0.8336, 0.5439], ["Si", 0.999, 0.3334, 0.5443], ["C", 0.1667, 0.5, 0.5298], ["C", 0.3333, 0.8333, 0.5298], ["C", 0.1667, 1.0, 0.5298], ["C", 0.3333, 0.3333, 0.5298], ["C", 0.5, 0.6667, 0.5298], ["C", 0.5, 0.1667, 0.5298], ["C", 0.6667, 0.5, 0.5298], ["C", 0.8333, 0.8333, 0.5298], ["C", 0.6667, 1.0, 0.5298], ["C", 0.8333, 0.3333, 0.5298], ["C", 0.0, 0.6667, 0.5298], ["C", 0.0, 0.1667, 0.5298], ["Si", 0.1667, 0.5, 0.4885], ["Si", 0.3333, 0.8333, 0.4885], ["Si", 0.1667, 1.0, 0.4885], ["Si", 0.3333, 0.3333, 0.4885], ["Si", 0.5, 0.6667, 0.4885], ["Si", 0.5, 0.1667, 0.4885], ["Si", 0.6667, 0.5, 0.4885], ["Si", 0.8333, 0.8333, 0.4885], ["Si", 0.6667, 1.0, 0.4885], ["Si", 0.8333, 0.3333, 0.4885], ["Si", 0.0, 0.6667, 0.4885], ["Si", 0.0, 0.1667, 0.4885], ["C", 0.1667, 0.6667, 0.4747], ["C", 0.3333, 0.0, 0.4747], ["C", 0.1667, 0.1667, 0.4747], ["C", 0.3333, 0.5, 0.4747], ["C", 0.5, 0.8333, 0.4747], ["C", 0.5, 0.3333, 0.4747], ["C", 0.6667, 0.6667, 0.4747], ["C", 0.8333, 0.0, 0.4747], ["C", 0.6667, 0.1667, 0.4747], ["C", 0.8333, 0.5, 0.4747], ["C", 0.0, 0.8333, 0.4747], ["C", 0.0, 0.3333, 0.4747], ["Si", 0.1667, 0.6667, 0.4335], ["Si", 0.3333, 0.0, 0.4335], ["Si", 0.1667, 0.1667, 0.4335], ["Si", 0.3333, 0.5, 0.4335], ["Si", 0.5, 0.8333, 0.4335], ["Si", 0.5, 0.3333, 0.4335], ["Si", 0.6667, 0.6667, 0.4335], ["Si", 0.8333, 0.0, 0.4335], ["Si", 0.6667, 0.1667, 0.4335], ["Si", 0.8333, 0.5, 0.4335], ["Si", 0.0, 0.8333, 0.4335], ["Si", 0.0, 0.3333, 0.4335], ["C", 1.0, 0.5, 0.4199], ["C", 0.1667, 0.8333, 0.4199], ["C", 0.0, 0.0, 0.4199], ["C", 0.1667, 0.3333, 0.4199], ["C", 0.3333, 0.6667, 0.4199], ["C", 0.3333, 0.1667, 0.4199], ["C", 0.5, 0.5, 0.4199], ["C", 0.6667, 0.8333, 0.4199], ["C", 0.5, 1.0, 0.4199], ["C", 0.6667, 0.3333, 0.4199], ["C", 0.8333, 0.6667, 0.4199], ["C", 0.8333, 0.1667, 0.4199], ["Si", 1.0, 0.5, 0.3785], ["Si", 0.1667, 0.8333, 0.3785], ["Si", 0.0, 0.0, 0.3785], ["Si", 0.1667, 0.3333, 0.3785], ["Si", 0.3333, 0.6667, 0.3785], ["Si", 0.3333, 0.1667, 0.3785], ["Si", 0.5, 0.5, 0.3785], ["Si", 0.6667, 0.8333, 0.3785], ["Si", 0.5, 1.0, 0.3785], ["Si", 0.6667, 0.3333, 0.3785], ["Si", 0.8333, 0.6667, 0.3785], ["Si", 0.8333, 0.1667, 0.3785], ["C", 0.1667, 0.6667, 0.3647], ["C", 0.3333, 0.0, 0.3647], ["C", 0.1667, 0.1667, 0.3647], ["C", 0.3333, 0.5, 0.3647], ["C", 0.5, 0.8333, 0.3647], ["C", 0.5, 0.3333, 0.3647], ["C", 0.6667, 0.6667, 0.3647], ["C", 0.8333, 0.0, 0.3647], ["C", 0.6667, 0.1667, 0.3647], ["C", 0.8333, 0.5, 0.3647], ["C", 0.0, 0.8333, 0.3647], ["C", 0.0, 0.3333, 0.3647], ["H", 0.1667, 0.6667, 0.3414], ["H", 0.3333, 0.0, 0.3414], ["H", 0.1667, 0.1667, 0.3414], ["H", 0.3333, 0.5, 0.3414], ["H", 0.5, 0.8333, 0.3414], ["H", 0.5, 0.3333, 0.3414], ["H", 0.6667, 0.6667, 0.3414], ["H", 0.8333, 0.0, 0.3414], ["H", 0.6667, 0.1667, 0.3414], ["H", 0.8333, 0.5, 0.3414], ["H", 0.0, 0.8333, 0.3414], ["H", 0.0, 0.3333, 0.3414], ["Si", 0.999, 0.4994, 0.9979], ["Si", 0.1697, 0.8364, 0.0008], ["Si", 0.9996, 0.998, 0.0013], ["Si", 0.1623, 0.3304, 0.9994], ["Si", 0.3343, 0.6651, 1.0], ["Si", 0.3317, 0.1664, 0.0014], ["Si", 0.4981, 0.4974, 0.0007], ["Si", 0.6708, 0.8324, 0.0003], ["Si", 0.5039, 0.9973, 0.9988], ["Si", 0.6631, 0.3274, 0.9988], ["Si", 0.8355, 0.6655, 0.0019], ["Si", 0.8349, 0.167, 0.9982], ["C", 0.1676, 0.6671, 0.0128], ["C", 0.3375, 0.001, 0.0134], ["C", 0.1651, 0.165, 0.0142], ["C", 0.3319, 0.4981, 0.0135], ["C", 0.5023, 0.8312, 0.013], ["C", 0.4997, 0.3316, 0.0138], ["C", 0.6669, 0.6648, 0.0139], ["C", 0.8343, 0.9999, 0.0138], ["C", 0.6668, 0.165, 0.013], ["C", 0.8306, 0.4958, 0.0129], ["C", 0.0014, 0.8322, 0.0147], ["C", 0.9988, 0.3339, 0.013], ["Si", 0.1666, 0.6663, 0.0545], ["Si", 0.3346, 0.0003, 0.0548], ["Si", 0.1659, 0.1664, 0.0551], ["Si", 0.3327, 0.4996, 0.0547], ["Si", 0.5006, 0.8331, 0.0546], ["Si", 0.5001, 0.3328, 0.055], ["Si", 0.6664, 0.6664, 0.0551], ["Si", 0.8335, 0.0004, 0.0549], ["Si", 0.6667, 0.1667, 0.0543], ["Si", 0.8325, 0.4983, 0.0545], ["Si", 0.0003, 0.8331, 0.0554], ["Si", 0.9994, 0.3335, 0.0542], ["C", 0.1667, 0.5, 0.0686], ["C", 0.3333, 0.8333, 0.0686], ["C", 0.1667, 1.0, 0.0686], ["C", 0.3333, 0.3333, 0.0686], ["C", 0.5, 0.6667, 0.0686], ["C", 0.5, 0.1667, 0.0686], ["C", 0.6667, 0.5, 0.0686], ["C", 0.8333, 0.8333, 0.0686], ["C", 0.6667, 1.0, 0.0686], ["C", 0.8333, 0.3333, 0.0686], ["C", 0.0, 0.6667, 0.0686], ["C", 0.0, 0.1667, 0.0686], ["Si", 0.1667, 0.5, 0.11], ["Si", 0.3333, 0.8333, 0.11], ["Si", 0.1667, 1.0, 0.11], ["Si", 0.3333, 0.3333, 0.11], ["Si", 0.5, 0.6667, 0.11], ["Si", 0.5, 0.1667, 0.11], ["Si", 0.6667, 0.5, 0.11], ["Si", 0.8333, 0.8333, 0.11], ["Si", 0.6667, 1.0, 0.11], ["Si", 0.8333, 0.3333, 0.11], ["Si", 0.0, 0.6667, 0.11], ["Si", 0.0, 0.1667, 0.11], ["C", 0.1667, 0.6667, 0.1237], ["C", 0.3333, 0.0, 0.1237], ["C", 0.1667, 0.1667, 0.1237], ["C", 0.3333, 0.5, 0.1237], ["C", 0.5, 0.8333, 0.1237], ["C", 0.5, 0.3333, 0.1237], ["C", 0.6667, 0.6667, 0.1237], ["C", 0.8333, 0.0, 0.1237], ["C", 0.6667, 0.1667, 0.1237], ["C", 0.8333, 0.5, 0.1237], ["C", 0.0, 0.8333, 0.1237], ["C", 0.0, 0.3333, 0.1237], ["Si", 0.1667, 0.6667, 0.165], ["Si", 0.3333, 0.0, 0.165], ["Si", 0.1667, 0.1667, 0.165], ["Si", 0.3333, 0.5, 0.165], ["Si", 0.5, 0.8333, 0.165], ["Si", 0.5, 0.3333, 0.165], ["Si", 0.6667, 0.6667, 0.165], ["Si", 0.8333, 0.0, 0.165], ["Si", 0.6667, 0.1667, 0.165], ["Si", 0.8333, 0.5, 0.165], ["Si", 0.0, 0.8333, 0.165], ["Si", 0.0, 0.3333, 0.165], ["C", 1.0, 0.5, 0.1786], ["C", 0.1667, 0.8333, 0.1786], ["C", 0.0, 0.0, 0.1786], ["C", 0.1667, 0.3333, 0.1786], ["C", 0.3333, 0.6667, 0.1786], ["C", 0.3333, 0.1667, 0.1786], ["C", 0.5, 0.5, 0.1786], ["C", 0.6667, 0.8333, 0.1786], ["C", 0.5, 1.0, 0.1786], ["C", 0.6667, 0.3333, 0.1786], ["C", 0.8333, 0.6667, 0.1786], ["C", 0.8333, 0.1667, 0.1786], ["Si", 1.0, 0.5, 0.2199], ["Si", 0.1667, 0.8333, 0.2199], ["Si", 0.0, 0.0, 0.2199], ["Si", 0.1667, 0.3333, 0.2199], ["Si", 0.3333, 0.6667, 0.2199], ["Si", 0.3333, 0.1667, 0.2199], ["Si", 0.5, 0.5, 0.2199], ["Si", 0.6667, 0.8333, 0.2199], ["Si", 0.5, 1.0, 0.2199], ["Si", 0.6667, 0.3333, 0.2199], ["Si", 0.8333, 0.6667, 0.2199], ["Si", 0.8333, 0.1667, 0.2199], ["C", 0.1667, 0.6667, 0.2337], ["C", 0.3333, 0.0, 0.2337], ["C", 0.1667, 0.1667, 0.2337], ["C", 0.3333, 0.5, 0.2337], ["C", 0.5, 0.8333, 0.2337], ["C", 0.5, 0.3333, 0.2337], ["C", 0.6667, 0.6667, 0.2337], ["C", 0.8333, 0.0, 0.2337], ["C", 0.6667, 0.1667, 0.2337], ["C", 0.8333, 0.5, 0.2337], ["C", 0.0, 0.8333, 0.2337], ["C", 0.0, 0.3333, 0.2337], ["H", 0.1667, 0.6667, 0.2571], ["H", 0.3333, 0.0, 0.2571], ["H", 0.1667, 0.1667, 0.2571], ["H", 0.3333, 0.5, 0.2571], ["H", 0.5, 0.8333, 0.2571], ["H", 0.5, 0.3333, 0.2571], ["H", 0.6667, 0.6667, 0.2571], ["H", 0.8333, 0.0, 0.2571], ["H", 0.6667, 0.1667, 0.2571], ["H", 0.8333, 0.5, 0.2571], ["H", 0.0, 0.8333, 0.2571], ["H", 0.0, 0.3333, 0.2571], ["Ti", 0.1991, 0.0194, 0.9398], ["Zn", 0.9537, 0.2593, 0.7667], ["O", 0.0608, 0.4139, 0.7392], ["O", 0.9246, 0.9873, 0.6886], ["Ti", 0.1101, 0.9644, 0.8298], ["Zn", 0.1471, 0.7154, 0.6715], ["O", 0.117, 0.6414, 0.8143], ["O", 0.934, 0.8109, 0.8151], ["O", 0.6575, 0.1039, 0.9048], ["Ti", 0.4004, 0.0418, 0.7123], ["O", 0.3452, 0.0314, 0.9175], ["Zn", 0.7193, 0.3675, 0.7651], ["O", 0.2391, 0.0492, 0.7225], ["O", 0.3736, 0.8944, 0.8546], ["O", 0.2052, 0.9032, 0.8035], ["O", 0.3193, 0.8985, 0.6859], ["O", 0.4443, 0.4627, 0.8019], ["O", 0.3407, 0.6669, 0.9639], ["Zn", 0.3458, 0.341, 0.6591], ["O", 0.3761, 0.5327, 0.9119], ["Ti", 0.2477, 0.0014, 0.766], ["O", 0.6808, 0.0404, 0.6886], ["O", 0.9988, 0.2694, 0.6891], ["O", 0.0167, 0.7217, 0.7572], ["O", 0.5778, 0.2218, 0.7351], ["O", 0.218, 0.2935, 0.7379], ["O", 0.5309, 0.7996, 0.9043], ["O", 0.3694, 0.4688, 0.6929], ["O", 0.8032, 0.523, 0.7948], ["Ti", 0.8461, 0.8312, 0.9421], ["O", 0.156, 0.3142, 0.6348], ["O", 0.8241, 0.6744, 0.6351], ["O", 0.63, 0.7522, 0.6945], ["O", 0.9187, 0.0948, 0.7385], ["O", 0.4547, 0.8638, 0.7944], ["Ti", 0.9875, 0.6804, 0.7972], ["O", 0.6471, 0.3208, 0.9619], ["O", 0.9703, 0.7152, 0.6911], ["O", 0.6996, 0.6392, 0.9171], ["O", 0.6944, 0.7724, 0.7934], ["Zn", 0.5367, 0.1432, 0.9376], ["O", 0.8485, 0.4637, 0.7267], ["Zn", 0.5534, 0.5729, 0.7173], ["Ti", 0.3177, 0.7776, 0.8222], ["O", 0.8415, 0.9462, 0.9119], ["O", 0.1613, 0.5682, 0.6947], ["Zn", 0.5166, 0.7493, 0.7729], ["O", 0.4994, 0.4922, 0.9649], ["O", 0.7996, 0.3356, 0.6808], ["Zn", 0.2788, 0.2963, 0.7821], ["O", 0.6764, 0.9723, 0.8418], ["Zn", 0.6266, 0.6631, 0.657], ["Ti", 0.0265, 0.1628, 0.6621], ["Ti", 0.5772, 0.6459, 0.8914], ["O", 0.667, 0.5279, 0.7442], ["O", 0.9624, 0.0198, 0.8521], ["Ti", 0.7763, 0.8765, 0.8313], ["O", 0.2019, 0.3578, 0.8529], ["O", 0.4923, 0.497, 0.634], ["O", 0.1679, 0.8395, 0.6356], ["O", 0.8382, 0.6724, 0.9655], ["Zn", 0.7584, 0.1395, 0.8169], ["O", 0.1475, 0.1223, 0.9113], ["O", 0.3829, 0.9509, 0.7474], ["Ti", 0.8803, 0.667, 0.7285], ["O", 0.9974, 0.9788, 0.9651], ["O", 0.1559, 0.322, 0.9645], ["Zn", 0.3413, 0.0196, 0.6523], ["Zn", 0.069, 0.6781, 0.9413], ["O", 0.6934, 0.8353, 0.9638], ["O", 0.8291, 0.1613, 0.6352], ["O", 0.1073, 0.3195, 0.7954], ["O", 0.3659, 0.1748, 0.7756], ["O", 0.1251, 0.9187, 0.8673], ["Zn", 0.951, 0.8443, 0.6624], ["Ti", 0.2615, 0.4833, 0.7216], ["O", 0.1881, 0.1497, 0.8198], ["Zn", 0.6428, 0.5661, 0.7869], ["Ti", 0.7415, 0.9285, 0.7092], ["Ti", 0.0605, 0.227, 0.8304], ["O", 0.3208, 0.1627, 0.9651], ["O", 0.8806, 0.0473, 0.8005], ["Ti", 0.6611, 0.3531, 0.7048], ["O", 0.907, 0.2558, 0.8463], ["O", 0.0021, 0.5286, 0.6363], ["Ti", 0.8646, 0.9419, 0.7667], ["O", 0.1737, 0.8553, 0.9647], ["O", 0.4036, 0.6014, 0.7452], ["Zn", 0.5774, 0.0347, 0.7639], ["O", 0.7081, 0.7573, 0.8612], ["O", 0.5137, 0.9888, 0.963], ["O", 0.6644, 0.918, 0.7479], ["O", 0.5153, 0.0182, 0.6339], ["Zn", 0.2562, 0.877, 0.8881], ["O", 0.3377, 0.1774, 0.6339], ["O", 0.1816, 0.1766, 0.6821], ["Zn", 0.6695, 0.4993, 0.9474], ["Ti", 0.3584, 0.6844, 0.9248], ["Zn", 0.5505, 0.9407, 0.8749], ["Ti", 0.0099, 0.9797, 0.8915], ["Zn", 0.8149, 0.5011, 0.6534], ["O", 0.0668, 0.0089, 0.7621], ["Ti", 0.3797, 0.4854, 0.8381], ["O", 0.832, 0.8084, 0.735], ["O", 0.6619, 0.828, 0.6342], ["O", 0.3798, 0.6541, 0.8364], ["Zn", 0.3191, 0.3945, 0.943], ["Zn", 0.6999, 0.0077, 0.9403], ["O", 0.6581, 0.5008, 0.6855], ["Ti", 0.6749, 0.1521, 0.6595], ["O", 0.832, 0.1617, 0.9635], ["O", 0.5025, 0.4933, 0.866], ["O", 0.0148, 0.8445, 0.9194], ["O", 0.9955, 0.51, 0.9628], ["Ti", 0.1018, 0.1182, 0.7218], ["O", 0.5241, 0.1809, 0.6817], ["O", 0.7496, 0.2093, 0.7796], ["O", 0.6759, 0.3197, 0.6329], ["Ti", 0.9831, 0.4216, 0.7048], ["O", 0.0006, 0.0045, 0.634], ["O", 0.2098, 0.7034, 0.9105], ["Zn", 0.8093, 0.1932, 0.8802]]}, "definitions": "The barrier for holes is the channel's valence edge less the insulator's, and that for electrons is the insulator's conduction edge less the channel's. By our own rule, the glass's valence edge passes over one filled level for every 20 anions, which in oxides usually puts it 0.2 to 0.7 eV under the highest, and with nitrogen can put it further. Its conduction edge passes over up to as many empty levels that are spread over fewer than ten atoms.", "run_times": ["r²SCAN and HSE06 on the channel's crystal (8 atoms): 8 s on 16 vCPUs (Intel Xeon).", "melt, quench and vibrations of the glass with PET-MAD, 6 runs (115 atoms): 2,276 to 3,147 s each on 4 vCPUs (AMD EPYC).", "r²SCAN relaxation of the glass in the DFT code, 6 runs (115 atoms): 285 to 706 s each on 16 vCPUs (AMD EPYC, Intel Xeon).", "levels of the glass in the DFT code, once with HSE06 and twice with dielectric-dependent PBE0, 6 runs (115 atoms): 351 to 687 s each on 16 vCPUs (AMD EPYC, Intel Xeon).", "melt and quench of the insulator on the channel with PET-MAD, 10 runs (290 atoms): 1,409 to 2,387 s each on 16 vCPUs (AMD EPYC).", "r²SCAN relaxation of the stack in the DFT code, 10 runs (386 atoms): 300 to 532 s each on 16 vCPUs (AMD EPYC, Intel Xeon)."]}